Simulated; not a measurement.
{"formula": "LiZn(CO3)(OH)", "space_group": "Pmn2_1", "property": "point defect", "of": {"defect": "interstitial H"}, "method": {"name": "DD-RSH-CAM supercell at one k-point, with the atoms held where r²SCAN left them after a search in PBEsol, and corrected for its size", "program": "VASP 6.6.1, with our DFT code for the band gap and the permittivities, and pydefect 0.10.1 for the correction", "known_error": "Hydrogen's levels were 0.13 eV from measured ones on average in eight semiconductors, though in wide gaps it came out deep where a shallow state is also seen."}, "notes": ["Charges from +1 to −1 were calculated, in a supercell of 96 atoms whose images lie 10.6 Å apart. There, at one mean-value k-point, away from Γ, VASP relaxed eleven defect structures with PBEsol, and then, with r²SCAN, the best at each charge that the defect held. A relaxation stops, often at its first step in the second functional, once it is predicted to gain under 4 meV more in the first or 8 meV in the second, and that gain is counted. One that runs out of steps may have up to 50 meV left. The size correction (after Kumagai and Oba) uses a static permittivity of 4.6 to 7.7 by axis.", "Only its likeliest places were calculated, so a lower one may have been missed. Only the nearest neighbours are listed, so longer bonds may be left out.", "In our tests on nine oxides of Zn, Cd or main-group metals, DD-RSH-CAM's gap was always wider than the measured one, by 0.7 eV on average. So this gap may be too wide, and levels may lie nearer one edge or both than is given.", "The remaining notes are on the crystal's structure and ground state.", "The gap in r²SCAN is typically 20 to 30% too narrow, by our tests."], "caution": "Some of these results are doubtful; see the notes after them.", "structure": {"cell": {"a": 3.305, "b": 5.292, "c": 9.531}, "sites": [["Li", "2a", 0, 0.1668, 0], ["Zn", "2a", 0, 0.4295, 0.338], ["H", "2a", 0, 0.6283, 0.029], ["C", "2a", 0, 0.9413, 0.2715], ["O", "2a", 0, 0.1485, 0.1996], ["O", "2a", 0, 0.5258, 0.9436], ["O", "2a", 0, 0.728, 0.2079], ["O", "2a", 0, 0.9549, 0.4061]], "relaxed_in": "r²SCAN", "starting_structure": "a calculated one from the Open Quantum Materials Database"}, "values": {"host_band_gap_eV": 9.03, "stable_charges": [1, -1], "transition_levels": [{"charges": "+1/-1", "above_valence_band_eV": 6.08, "below_conduction_band_eV": 2.95}]}, "ground_state": {"method": "r²SCAN", "program": "our DFT code", "energy_above_hull_meV_per_atom": 0, "magnetic_order": "none"}, "notes_on_the_results": {"notes": ["VASP then ran DD-RSH-CAM on three of the defect's structures and on the perfect cell, with the atoms held. Those are the states that were stable in r²SCAN or might become so, and the hybrid hasn't tested any other charge. The valence-band top is the perfect cell's highest level, moved by r²SCAN's step from its k-point to the true top, and the gap of 9.0 eV is DD-RSH-CAM's by our DFT code. DD-RSH-CAM's share of exact exchange falls from 100% at short range to 40% at long range, which is the inverse of the crystal's electronic permittivity, and is half way between at 0.3 Å.", "As the Fermi level rises through the gap, the defect's charge goes from +1 to −1. (+1/−1) lies 6.08 eV above the valence-band top and 2.95 eV below the conduction-band bottom. It takes more than one electron at once (negative U), and there the charge 0 lies 1.75 eV higher.", "Counting from the valence-band top, the study from r²SCAN's energies, in HSE06's gap of 5.9 eV, has (+1/−1) at 3.71 eV. That puts (+1/−1) 2.22 eV below HSE06's conduction-band bottom.", "At a charge of +1, it has 1 O at 1.00 Å, and one Li atom has moved 1.1 Å away from it. At a charge of −1, it has 1 C at 1.11 Å.", "At a charge of −1, DD-RSH-CAM leaves a force of 1.3 eV/Å, net of any in the perfect cell, on an atom, so that state might gain up to some tenths of an eV by relaxing."]}, "run_times": {"this_property": ["Our DFT code, r²SCAN DFPT permittivity and Born charges with their ground state (16 atoms, 60 k-points, further k-points of its own for the field's response): 11 s on 16 vCPUs (AMD EPYC).", "Our DFT code, RPA@r²SCAN dielectric matrix at one q-point with its ground state (16 atoms, 4 k-points, 695 empty bands, 150 eV screening cutoff): 10 s on 16 vCPUs (AMD EPYC).", "Our DFT code, DD-RSH-CAM single point (16 atoms, 30 k-points): 24 s on 16 vCPUs (AMD EPYC).", "Our DFT code, DD-RSH-CAM's screened stand-in single point with band energies (16 atoms, 30 k-points, bands at 3 k-points): 45 s on 16 vCPUs (Intel Xeon).", "Our DFT code, r²SCAN single point (16 atoms, 60 k-points): 9 s on 4 vCPUs (Intel Xeon).", "Our DFT code, HSE06 single point with band energies (16 atoms, 30 k-points, bands at 3 k-points): 36 s on 16 vCPUs (AMD EPYC).", "Our DFT code, r²SCAN single point with band energies (16 atoms, 150 k-points, bands at 4 k-points): 14 s on 4 vCPUs (Intel Xeon).", "Our DFT code, r²SCAN DFPT Γ-point phonons, permittivity and Born charges with their ground state (16 atoms, 60 k-points, further k-points of its own for the field's response): 35 s on 16 vCPUs (AMD EPYC).", "pydefect, finite-size charge corrections, 13 runs: 2 to 4 s each on 4 vCPUs, summing to 37 s.", "Its runs, timed or not, include those on the perfect crystal, and the semilocal search for the defect's structures."]}}